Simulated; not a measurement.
{"material": "amorphous Al₄₂Mg₂₄Hf₂₂Y₁₂ oxide", "family": "amorphous high-κ oxides", "design": {"base": "Al", "second": "Y", "second_percent": 12, "third": "Mg", "third_percent": 24, "fourth": "Hf", "fourth_percent": 22, "nitrogen": 0}, "nominal_atomic_percent": {"Al": 16.87, "Hf": 8.84, "Mg": 9.64, "O": 59.84, "Y": 4.82}, "method": "One cell of this glass, which learned potentials quenched from the melt and DFT then relaxed. One cell's values scatter about the glass's. Springs kept the hot anions from pairing. So fast a quench leaves more disorder than a real glass has, and the composition may really crystallise or unmix. VASP then calculated the cells in r²SCAN+rVV10 at one k-point, without spin. A learned potential proposes how the ions follow a strain or a field, and directions in which it slides are pinned. That can leave one cell's modulus a fifth too high. The moduli are Voigt's averages, an upper bound. Neighbours are counted within 1.32 times the cation's usual distance to its three nearest anions, and their means are over the cations. The mean bond length averages each kind of bond's median. The formation energy is from the elements' crystals and molecules, with no correction. The electrons' responses are plain r²SCAN's. The spectrum is of independent electrons on a finer mesh, with the empty bands raised by HSE06's shift. Tauc's line is fitted where α is 30,000 to 200,000 per cm, and no gap is given where it ends well below the cells' lowest transitions. The index is at 633 nm, from ε∞ in a finite field, with that spectrum's dispersion.", "check_against_measurements": {"summary": "Against measurements on dense films and bulk glasses of oxides and oxynitrides, this method's mean error, and its root-mean-square error in a change, were: density 1% low and 5% (45 cases); Young's modulus 18% low and 21% (29 cases); index 1% high and 3% (34 cases); dielectric constant κ 3% low and 37% (76 cases); Tauc gap 13% low and 23% (31 cases, and 1 with no value). Over amorphous materials of all sorts, they were 1% high and 2% for 50 bond lengths, and 1% high and 13% for 53 coordination numbers. No formation energy or thermal conductivity was compared.", "properties": {"density": {"bar": "met", "least_change_taken_as_resolved": "12%"}, "Young's modulus": {"bar": "missed, with an error in a change of 21% (23% among films), against a bar of 11% and 64% for predicting no change", "least_change_taken_as_resolved": "26%"}, "refractive index": {"bar": "missed, with an error in a change of 4.1% among films, against a bar of 3.5% and 19% for predicting no change", "least_change_taken_as_resolved": "7%"}, "dielectric constant κ": {"bar": "missed, with an error in a change of 37% (45% among films), against a bar of 15% and 90% for predicting no change", "least_change_taken_as_resolved": "57%"}, "Tauc gap": {"bar": "missed, with an error in a change of 23%, against a bar of 9% and 39% for predicting no change", "least_change_taken_as_resolved": "26%"}, "mean bond length": {"bar": "missed, with an error in a change of 2.7% among films, against a bar of 2% and 22% for predicting no change", "least_change_taken_as_resolved": "4%"}, "mean coordination number": {"bar": "missed, with an error in a change of 13% (15% among films), against a bar of 10% and 69% for predicting no change", "least_change_taken_as_resolved": "17%"}}}, "atoms_in_the_cell": {"Al": 18, "Hf": 9, "Mg": 10, "O": 61, "Y": 4}, "density_g_per_cm3": 5.191, "youngs_modulus_gpa": 160.983, "mean_coordination": 5.317, "mean_bond_length_angstrom": 2.012, "formation_energy_ev_per_atom": -3.358, "bulk_modulus_gpa": 135.582, "shear_modulus_gpa": 61.816, "failures": [], "structure_from_the_learned_potential": {"cubic_cell_side_angstrom": 10.552, "positions_angstrom": {"Al": [[10.454, 1.632, 4.355], [10.451, 9.428, 8.057], [1.13, 1.509, 7.451], [5.576, 8.768, 2.0], [0.476, 1.627, 1.426], [9.001, 6.209, 4.448], [2.053, 4.664, 0.581], [8.204, 3.689, 4.986], [3.794, 1.098, 5.941], [4.88, 7.799, 7.559], [4.572, 4.886, 9.529], [3.465, 7.608, 0.941], [6.934, 8.169, 4.998], [6.881, 0.77, 5.902], [8.175, 8.138, 2.223], [2.246, 10.218, 9.928], [6.373, 6.855, 10.231], [5.561, 3.201, 5.65]], "Hf": [[2.531, 10.449, 2.775], [4.649, 6.308, 4.05], [7.649, 9.641, 8.573], [1.985, 6.66, 8.901], [6.978, 4.612, 1.823], [9.946, 3.84, 9.539], [2.511, 8.916, 5.759], [1.443, 6.392, 3.702], [9.694, 6.678, 7.118]], "Mg": [[6.878, 2.46, 8.146], [10.198, 4.203, 2.308], [4.865, 0.243, 8.327], [0.6, 4.018, 6.277], [7.987, 1.534, 0.071], [10.159, 8.993, 4.746], [6.439, 5.685, 6.792], [3.057, 2.976, 8.697], [10.061, 9.898, 0.616], [2.965, 5.446, 6.407]], "O": [[3.121, 7.657, 7.528], [6.859, 2.523, 1.533], [8.857, 4.527, 0.836], [1.681, 4.767, 2.283], [0.211, 7.768, 8.736], [5.464, 1.531, 6.732], [1.02, 5.757, 7.293], [7.728, 7.785, 9.588], [3.222, 6.835, 2.588], [7.119, 9.594, 1.931], [7.665, 4.98, 3.783], [9.701, 8.305, 1.434], [3.228, 6.065, 10.549], [5.17, 3.233, 8.966], [7.89, 6.749, 5.932], [1.926, 4.646, 4.83], [9.366, 2.886, 3.719], [5.886, 7.755, 3.439], [0.325, 2.021, 5.971], [9.541, 0.182, 4.147], [7.852, 0.691, 7.29], [4.22, 2.435, 4.828], [2.43, 8.477, 10.257], [10.109, 5.981, 3.042], [5.515, 6.371, 8.555], [5.203, 7.835, 0.55], [5.496, 7.479, 5.921], [5.033, 4.678, 2.872], [3.584, 0.724, 9.697], [2.98, 6.987, 5.086], [9.09, 5.444, 8.617], [3.202, 4.942, 8.309], [3.901, 9.28, 1.976], [9.375, 1.031, 1.362], [3.335, 3.554, 0.126], [2.785, 1.919, 7.106], [3.697, 1.455, 2.164], [4.848, 4.915, 5.662], [9.382, 10.12, 9.442], [7.487, 6.719, 1.396], [8.48, 2.679, 9.217], [0.592, 3.136, 0.645], [2.938, 0.136, 4.675], [7.042, 3.812, 6.517], [0.765, 5.497, 10.207], [5.761, 9.093, 8.231], [5.93, 5.152, 0.161], [1.491, 8.771, 3.742], [1.139, 0.118, 8.602], [6.779, 9.956, 4.872], [1.166, 1.686, 3.07], [8.975, 8.722, 7.218], [8.451, 7.989, 3.935], [10.531, 7.083, 5.239], [0.809, 3.021, 8.346], [0.765, 9.496, 6.42], [7.03, 2.186, 4.742], [3.826, 10.027, 6.786], [1.335, 0.142, 0.897], [6.49, 0.711, 9.65], [9.459, 4.779, 5.69]], "Y": [[9.397, 6.697, 0.026], [3.152, 3.319, 3.229], [7.811, 0.9, 3.065], [4.913, 1.973, 0.367]]}}, "structure_relaxed_by_dft": {"cubic_cell_side_angstrom": 10.546, "positions_angstrom": {"Al": [[10.448, 1.635, 4.356], [10.439, 9.423, 8.054], [1.126, 1.499, 7.45], [5.577, 8.759, 1.989], [0.49, 1.628, 1.426], [8.993, 6.211, 4.449], [2.043, 4.653, 0.581], [8.198, 3.693, 4.983], [3.797, 1.087, 5.934], [4.865, 7.806, 7.542], [4.56, 4.87, 9.532], [3.466, 7.603, 0.933], [6.925, 8.166, 4.995], [6.879, 0.772, 5.895], [8.18, 8.13, 2.229], [2.246, 10.208, 9.927], [6.364, 6.845, 10.204], [5.55, 3.201, 5.652]], "Hf": [[2.526, 10.435, 2.77], [4.643, 6.312, 4.054], [7.639, 9.639, 8.569], [1.983, 6.648, 8.893], [6.974, 4.617, 1.824], [9.939, 3.838, 9.54], [2.499, 8.913, 5.751], [1.435, 6.396, 3.698], [9.685, 6.674, 7.118]], "Mg": [[6.874, 2.46, 8.143], [10.192, 4.205, 2.309], [4.856, 0.24, 8.319], [0.607, 4.023, 6.263], [7.99, 1.533, 0.07], [10.136, 8.999, 4.769], [6.43, 5.677, 6.798], [3.047, 2.961, 8.696], [10.059, 9.897, 0.624], [2.964, 5.45, 6.406]], "O": [[3.111, 7.644, 7.511], [6.864, 2.526, 1.532], [8.863, 4.522, 0.837], [1.675, 4.78, 2.283], [0.211, 7.761, 8.719], [5.461, 1.523, 6.726], [1.02, 5.742, 7.286], [7.726, 7.767, 9.567], [3.223, 6.842, 2.581], [7.125, 9.585, 1.924], [7.659, 4.987, 3.782], [9.706, 8.3, 1.439], [3.232, 6.056, 10.537], [5.165, 3.219, 8.955], [7.879, 6.752, 5.935], [1.939, 4.653, 4.825], [9.358, 2.89, 3.722], [5.879, 7.754, 3.435], [0.325, 2.026, 5.973], [9.537, 0.183, 4.139], [7.851, 0.697, 7.285], [4.206, 2.439, 4.831], [2.419, 8.463, 10.251], [10.093, 5.983, 3.041], [5.491, 6.373, 8.545], [5.204, 7.825, 0.541], [5.485, 7.468, 5.909], [5.043, 4.687, 2.866], [3.581, 0.723, 9.692], [2.975, 6.987, 5.079], [9.091, 5.437, 8.612], [3.19, 4.928, 8.306], [3.903, 9.277, 1.96], [9.38, 1.04, 1.361], [3.338, 3.557, 0.132], [2.785, 1.895, 7.108], [3.701, 1.453, 2.168], [4.844, 4.912, 5.664], [9.375, 10.108, 9.443], [7.48, 6.715, 1.402], [8.472, 2.678, 9.212], [0.611, 3.143, 0.65], [2.961, 0.123, 4.666], [7.039, 3.81, 6.514], [0.766, 5.496, 10.201], [5.755, 9.084, 8.233], [5.937, 5.144, 0.149], [1.489, 8.778, 3.738], [1.135, 0.112, 8.609], [6.768, 9.95, 4.869], [1.17, 1.678, 3.076], [8.966, 8.726, 7.202], [8.442, 7.98, 3.941], [10.537, 7.089, 5.24], [0.821, 3.005, 8.363], [0.76, 9.519, 6.423], [7.023, 2.189, 4.736], [3.829, 10.004, 6.783], [1.341, 0.142, 0.899], [6.492, 0.698, 9.651], [9.455, 4.784, 5.683]], "Y": [[9.394, 6.689, 0.028], [3.161, 3.323, 3.214], [7.806, 0.909, 3.055], [4.918, 1.963, 0.37]]}}, "run_times": ["melt and quench on the learned potential PET-MAD-S 1.6, 6 runs (100 to 102 atoms): 4,485 to 7,613 s each on 4 vCPUs (AMD EPYC).", "r²SCAN+rVV10 relaxation in VASP, 6 runs (100 to 102 atoms): 205 to 399 s each on 16 vCPUs (AMD EPYC, Intel Xeon).", "r²SCAN response to a field in VASP, 4 runs (100 to 102 atoms): 962 to 1,558 s each on 16 vCPUs (AMD EPYC).", "r²SCAN+rVV10 force constants in VASP, 4 runs (100 to 102 atoms): 460 to 736 s each on 16 vCPUs (AMD EPYC, Intel Xeon).", "r²SCAN+rVV10 elastic constants in VASP, 6 runs (100 to 102 atoms): 675 to 1,078 s each on 16 vCPUs (AMD EPYC, Intel Xeon).", "HSE06 levels in VASP, 4 runs (100 to 102 atoms): 120 to 237 s each on 16 vCPUs (AMD EPYC, Intel Xeon).", "r²SCAN optical spectrum in VASP, 4 runs (100 to 102 atoms): 388 to 917 s each on 16 vCPUs (AMD EPYC, Intel Xeon)."]}